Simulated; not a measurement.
{"formula": "NbO2F", "space_group": "Amm2", "property": "electric field gradients and quadrupole couplings", "method": {"name": "r²SCAN", "program": "dft", "known_error": "In our tests on 74 crystals, 83 quadrupole couplings of various elements lay typically 10% from the measured ones, and within 25% four times in five, though small ones can be far off."}, "notes": ["The gradients are for atoms at rest. Vzz is the tensor's principal value of largest size. A coupling is the size of eQVzz/h, for the isotope's tabulated quadrupole moment Q (Stone, IAEA, INDC(NDS)-0833, 2021). A site's number counts its element's sites in the structure's order.", "The remaining notes are on the crystal's structure and ground state.", "The gap in r²SCAN is typically 20 to 30% too narrow, by our tests."], "structure": {"cell": {"a": 3.932, "b": 7.661, "c": 8.027}, "sites": [["Nb", "2a", 0, 0, 0], ["Nb", "2a", 0, 0, 0.4742], ["O", "2a", 0, 0, 0.2242], ["O", "2b", 0.5, 0, 0.4815], ["O", "4d", 0, 0.2449, 0.9686], ["F", "2a", 0, 0, 0.7271], ["F", "2b", 0.5, 0, 0.9612]], "relaxed_in": "r²SCAN", "starting_structure": "a calculated one from the Materials Project"}, "values": {"sites": {"Nb1": {"Vzz_1e21_V_per_m2": -24.3, "asymmetry": 0.49, "Vzz_axis": "along b (towards a neighbouring O)", "isotope": "93Nb", "quadrupole_coupling_size_MHz": 188, "highest_NQR_line_MHz": 30.7}, "Nb2": {"Vzz_1e21_V_per_m2": 14.6, "asymmetry": 0.01, "Vzz_axis": "along c (along its bonds to F and O)", "isotope": "93Nb", "quadrupole_coupling_size_MHz": 113, "highest_NQR_line_MHz": 18.8}, "O1": {"Vzz_1e21_V_per_m2": -3.75, "asymmetry": 0.25, "isotope": "17O", "quadrupole_coupling_size_MHz": 2.32, "highest_NQR_line_MHz": 0.689}, "O2": {"Vzz_1e21_V_per_m2": -1.88, "asymmetry": 0.59, "isotope": "17O", "quadrupole_coupling_size_MHz": 1.16, "highest_NQR_line_MHz": 0.33}, "O3": {"Vzz_1e21_V_per_m2": -1.26, "asymmetry": 0.21, "isotope": "17O", "quadrupole_coupling_size_MHz": 0.779, "highest_NQR_line_MHz": 0.232}, "F1": {"Vzz_1e21_V_per_m2": 9.68, "asymmetry": 0.12}, "F2": {"Vzz_1e21_V_per_m2": 10.7, "asymmetry": 0.37}}}, "ground_state": {"method": "r²SCAN", "program": "dft", "energy_above_hull_meV_per_atom": 110, "magnetic_order": "none"}, "notes_on_the_results": {"notes": ["By Löwdin's projections, Nb1's d orbitals hold 2.91 electrons, and dxy + dx²−y² − (dxz + dyz)/2 − dz² is −0.22, with z along the axis of Vzz; Nb2's d orbitals hold 2.89 electrons, and dxy + dx²−y² − (dxz + dyz)/2 − dz² is +0.15, with z along the axis of Vzz. These counts move charge from anions to cations, so they compare only between sites with like neighbours, and to about 0.03 electron. A positive imbalance makes Vzz more positive, but uneven p orbitals, which aren't counted, often outweigh it.", "The remaining notes are on the crystal's structure and ground state.", "The crystal lies 110 meV per atom above another structure of this formula, one from our own calculations in space group P3_121."]}, "run_times": {"this_property": ["r²SCAN single point with electric field gradients (8 atoms, 300 k-points): 25 s on 4 vCPUs (Intel Xeon).", "r²SCAN single point (8 atoms, 300 k-points): 17 s on 4 vCPUs (Intel Xeon).", "Together these used 2.8 vCPU-minutes."]}}